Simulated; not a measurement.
{"formula": "K2TaBr2Cl4", "space_group": "C2/m", "property": "relaxed structure and formation energy", "method": {"name": "r²SCAN+rVV10", "program": "dft"}, "notes": ["A learned potential took the relaxation's first steps, and DFT finished it. No distortion of lower symmetry was looked for, except any that an order of spins or orbitals brings, so the crystal may be unstable against one.", "The values with spin–orbit coupling rest on a further run, with no atom moved and the spins started along c. All the others leave it out.", "The hull is built from a list of measured and predicted phases of these elements, in the same method. Most of those were relaxed by a learned potential and then loosely by DFT, which in a few left the potential's cell as it was.", "In our tests the cohesive energies of 22 transition metals missed by 0.4 eV per atom on average, and a compound carries its elements' errors in proportion.", "The formation energy is relative to bcc K, bcc Ta, solid Br₂ and Cl₂ molecules.", "Our list of phases has no other structure of this formula, so none was compared.", "Its gap is called direct or indirect in the zone of the magnetic cell, which is twice as large as the crystal's primitive cell and folds its bands.", "Without a U, the gap in r²SCAN+rVV10 of a compound with moments on an open d shell can be several times too narrow.", "The magnetic orders were compared without spin–orbit coupling, which is strong on Ta, and can change which is lowest.", "r²SCAN+rVV10 can choose the wrong magnetic order, or give one to a crystal that really has none."], "caution": "Some of these results are doubtful; see the notes after them.", "values": {"formation_energy_eV_per_atom": -1.792, "energy_above_hull_meV_per_atom": 17, "cohesive_energy_eV_per_atom": 3.84, "band_gap_eV": 0.39, "gap_is_direct": false, "least_direct_gap_eV": 0.54, "density_g_per_cm3": 3.7, "volume_Å3_per_atom": 28.0, "magnetic_order": "antiferromagnetic", "kind_of_order_is_decided_in_this_method": false, "net_moment_μB_per_formula_unit": 0.0, "formation_energy_with_spin_orbit_eV_per_atom": -1.792, "band_gap_with_spin_orbit_eV": 0.36, "dimensions_of_bonding": 3, "is_polar": false, "nearest_neighbours_Å": {"Ta–Cl": 2.4, "Ta–Br": 2.59, "K–Cl": 3.31}, "neighbours": {"K": "8 Cl (4 at 3.31, 2 at 3.85 and 2 at 3.87 Å) and 4 Br (1 at 3.32, 2 at 3.49 and 1 at 3.74 Å) [KCl₈Br₄ cuboctahedron]", "Ta": "4 Cl at 2.40 Å and 2 Br at 2.59 Å [TaCl₄Br₂ octahedron]", "Br": "1 Ta at 2.59 Å and 4 K (1 at 3.32, 2 at 3.49 and 1 at 3.74 Å)", "Cl": "1 Ta at 2.40 Å and 4 K (2 at 3.31, 1 at 3.85 and 1 at 3.87 Å)"}, "lowest_mixture_of_other_formulas": [{"formula": "KTaCl6", "space_group": "C2/c", "share_of_atoms": 0.426, "formation_energy_eV_per_atom": -1.865, "structure_is_from": "the Materials Project"}, {"formula": "KBr", "space_group": "Fm-3m", "share_of_atoms": 0.25, "formation_energy_eV_per_atom": -1.979, "structure_is_from": "the Materials Project"}, {"formula": "K2Ta3Cl9", "space_group": "C2/m", "share_of_atoms": 0.194, "formation_energy_eV_per_atom": -1.806, "structure_is_from": "the Materials Project"}, {"formula": "KTaBr6", "space_group": "C2/c", "share_of_atoms": 0.13, "formation_energy_eV_per_atom": -1.304, "structure_is_by_analogy": true}], "energy_above_that_mixture_meV_per_atom": 17}, "structure": {"cell": {"a": 12.536, "b": 6.887, "c": 7.053, "beta": 124.15}, "sites": [["K", "4i", 0.2496, 0, 0.7731], ["Ta", "2a", 0, 0, 0], ["Br", "4i", 0.2468, 0, 0.3001], ["Cl", "8j", 0.0258, 0.243, 0.7849]], "relaxed_in": "r²SCAN+rVV10", "before_relaxation": {"source": "a calculated one from the Alexandria database", "space_group": "C2/m", "cell": {"a": 12.804, "b": 7.177, "c": 7.304, "beta": 123.08}, "sites": [["K", "4i", 0.2534, 0, 0.779], ["Ta", "2a", 0, 0, 0], ["Br", "4i", 0.2378, 0, 0.3002], ["Cl", "8j", 0.0336, 0.2374, 0.8029]]}}, "notes_on_the_results": {"notes": ["The magnetic order is undecided, since the lowest states are too close to rank with confidence.", "The gap depends on the order: in r²SCAN+rVV10 and on the same k-points, another state, with a net moment of 1.0 μB per formula unit, has no gap."], "on_the_method": {"known_error": "On compounds with a large volume per atom in our tests, it missed measured formation enthalpies by 0.06 eV per atom and volumes by 1.7% on average. Its competing phases and elements may have used any of our builds. Put on one zero, their energies agreed within 0.13 meV per atom in nine of ten, but about one magnetic run in fifty ended in another state."}}, "run_times": {"relaxation_and_ground_state": ["The learned potential PET-MAD, first guess at the structure, which DFT may not use (9 atoms): 12 s on 4 vCPUs (Intel Xeon).", "r²SCAN+rVV10 single point, 3 runs (9 atoms): from 11 s (72 k-points, light settings) to 19 s (48 k-points, spin-polarised) on 4 vCPUs (Intel Xeon), summing to 45 s.", "r²SCAN+rVV10 single point, 12 runs (spin-polarised): from 7 s (9 atoms, 96 k-points, light settings) to 60 s (18 atoms, 192 k-points) on 16 vCPUs, summing to 3.5 min.", "r²SCAN+rVV10 relaxation, 2 runs (9 atoms, spin-polarised): 15 s (144 k-points, 2 steps) and 23 s (72 k-points, 7 steps) on 16 vCPUs (Intel Xeon).", "r²SCAN+rVV10 single point with band energies, 4 runs (18 atoms, spin-polarised): from 27 s (24 k-points, bands at 14 k-points) to 1.9 min (192 k-points, bands at 36 k-points) on 16 vCPUs (Intel Xeon), summing to 4.7 min.", "r²SCAN+rVV10+SOC single point with band energies (18 atoms, 24 k-points, bands at 14 k-points): 76 s on 16 vCPUs (Intel Xeon).", "Together these used 2.8 vCPU-hours."]}}